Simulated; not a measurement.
{"formula": "W2RhPt6", "space_group": "C2/m", "property": "plasma frequency and Fermi velocity", "method": {"name": "r²SCAN", "program": "The DFT code and BoltzTraP2 26.3.1", "known_error": "In our tests on 28 metals, its plasma frequencies missed the measured ones by 13% in the median and were mostly too high, most of all in the magnets Fe and FeSn, at 1.7 and 2.6 times the measured."}, "notes": ["BoltzTraP2 interpolated the bands from 3232 irreducible k-points. The sums over the Fermi surface are at 300 K, without spin–orbit coupling. The plasma frequency is Drude's, unscreened. All electrons are taken to have one mean free path λ, which isn't calculated. Correlations that make electrons heavier are left out."], "values": {"plasma_frequency_eV": 5.16, "rms_fermi_velocity_1e5_m_per_s": 4.47, "resistivity_times_mean_free_path_1e-16_ohm_m2": 8.84, "lowest_plasma_frequency_eV": 3.45, "highest_plasma_frequency_eV": 7.28, "resistivity_times_mean_free_path_along_best_axis_1e-16_ohm_m2": 4.66, "resistivity_times_mean_free_path_along_worst_axis_1e-16_ohm_m2": 18.4}, "structure": {"cell": {"a": 12.147, "b": 2.762, "c": 8.322, "beta": 103.23}, "sites": [["W", "4i", 0.3334, 0, 0.7785], ["Rh", "2a", 0, 0, 0], ["Pt", "4i", 0.0051, 0, 0.329], ["Pt", "4i", 0.3299, 0, 0.4405], ["Pt", "4i", 0.3326, 0, 0.1052]], "relaxed_in": "r²SCAN", "starting_structure": "a calculated one from the Alexandria database"}, "ground_state": {"method": "r²SCAN", "program": "dft", "energy_above_hull_meV_per_atom": 90, "magnetic_order": "none"}, "notes_on_the_results": {"notes": ["The plasma frequency is 7.28 eV along b, 3.87 at 14° from the normal to the ab plane and 3.45 at 14° from a, with a root mean square of 5.16. On their own k-mesh, these sums have 0.77 states per eV and atom at the Fermi level.", "The resistivity times λ is 4.66 × 10⁻¹⁶ Ω m² along b, 14.2 at 3° from the normal to the ab plane and 18.4 at 3° from a, with a harmonic mean of 8.84."]}, "run_times": {"this_property": ["r²SCAN single point with band energies, 11 runs (9 atoms, 405 k-points): from 11 s (bands at 650 k-points) to 24 s (bands at 808 k-points) on 16 vCPUs, summing to 3.0 min.", "BoltzTraP2, band interpolation and Boltzmann transport, 3 runs (9 atoms, 12 bands): from 5 s (176 irreducible k-points) to 14 s (1,301 irreducible k-points) on 4 vCPUs (AMD EPYC), summing to 26 s.", "BoltzTraP2, band interpolation and Boltzmann transport (9 atoms, 12 bands, 3,232 irreducible k-points): 28 s on 32 vCPUs (AMD EPYC).", "Together these used 64 vCPU-minutes."]}}